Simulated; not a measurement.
{"formula": "Nb13Pt3", "space_group": "Amm2", "property": "orbital make-up of the electronic states", "method": {"name": "r²SCAN, with Löwdin's projections of the states", "program": "our DFT code", "known_error": "In our tests on 61 crystals, our DFT code and VASP agreed within 0.05 eV on a centre and 1 point on a share nine times in ten, but another choice of orbitals often changes a share by 10 to 60% of itself, and typically moves a centre by 0.1 eV, or by 0.3 for an early metal's d and 0.7 for a metal's p."}, "notes": ["Our DFT code projects the states on free atoms' orbitals, made orthogonal by Löwdin's method, and our own script averages over energy, so counts and shares are approximate.", "A shell's centre is the mean energy of the middle 80% of its filled states, over all its element's atoms, and its marks are the means around their 10% and 90% points. Its count includes its share of the bonds, so a formally empty shell has one too.", "Energies are from the Fermi level, and states are counted down to −12 eV, or −17 for Nb 4d. A shell may have gaps between its marks, so its centre is a mean and needn't be a level. Weight in a distant band can pull a mark far out, and the centre too.", "Densities of states are of both spins, and are converged to about 5%, except beside narrow peaks and in dips. Those at the Fermi level are averaged over about 0.1 eV, so beside a steep edge they take in its tail.", "The rest of the states lies in shells that aren't named, such as most elements' outer s, or in no orbital, as between the atoms. Most metals' empty p shells aren't projected on, so their neighbours' counts and shares take in part of that weight.", "These states are calculated without spin–orbit coupling, which would split Pt 5d."], "caution": "The crystal's structure or ground state is in some doubt; see the notes after the results.", "values": {"filled_shells": {"Nb 4d": {"electrons_per_atom": 4.2, "centre_eV": -2.07, "lower_mark_eV": -4.4, "upper_mark_eV": -0.5}, "Pt 5d": {"electrons_per_atom": 8.8, "centre_eV": -4.1, "lower_mark_eV": -5.1, "upper_mark_eV": -1.9}}, "states_at_the_fermi_level_per_eV_per_atom": 0.83, "mean_states_per_eV_per_atom_in_ranges_from_the_fermi_level": {"−1.5 to 0 eV": 1.04, "−0.3 to 0 eV": 0.82, "0 to 0.3 eV": 0.81, "0 to 1.5 eV": 0.79}, "shares_at_the_fermi_level_percent": {"Nb 4d": 77, "Pt 5d": 10, "the rest": 13}, "states_at_the_fermi_level_per_eV_per_atom_of_its_element": {"Nb 4d": 0.79, "Pt 5d": 0.45}}, "structure": {"cell": {"a": 6.668, "b": 9.209, "c": 9.084}, "sites": [["Nb", "2a", 0, 0, 0], ["Nb", "2a", 0, 0, 0.4916], ["Nb", "2b", 0.5, 0, 0.5028], ["Nb", "4c", 0.2484, 0, 0.745], ["Nb", "4d", 0, 0.2461, 0.7458], ["Nb", "4e", 0.5, 0.2441, 0.2431], ["Nb", "8f", 0.2495, 0.2489, 0.9983], ["Pt", "2b", 0.5, 0, 0.9819], ["Pt", "4c", 0.2538, 0, 0.2537]], "relaxed_in": "r²SCAN", "starting_structure": "a calculated one from the Alexandria database"}, "ground_state": {"method": "r²SCAN", "program": "our DFT code", "energy_above_hull_meV_per_atom": 92, "magnetic_order": "none"}, "notes_on_the_results": {"notes": ["Within 1.5 eV of the Fermi level the density of states, per eV and atom and averaged over about 0.1 eV, is highest (1.32) at the lower end of that range. Within 1.5 eV of the Fermi level it is lowest (0.72) at +1.15 eV.", "The remaining notes are on the crystal's structure and ground state.", "The crystal lies 92 meV per atom above another structure of this formula, one from our own calculations in space group Fm-3."]}, "run_times": {"this_property": ["Our DFT code, r²SCAN single point with density of states (16 atoms, 6×6×6 k-mesh, 10×10×10 k-mesh for the density of states): 96 s on 16 vCPUs (AMD EPYC)."]}}